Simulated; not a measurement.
{"series": "Exchange of Cl in VOCl3 with a co-reactant, in the gas", "what_changes": "the co-reactant", "about": "These values are gathered from the members' own records, and the series may have further members that aren't given here. A pair of members is compared in the methods that have both. The methods disagree on it if two put it in opposite orders, each by more than any stated margin, and it's otherwise too close to tell if one is within that margin. Signs are counted likewise. A percentage is null where the mean size is within the margin. Agreement between methods doesn't show that they're right.", "quantities": [{"quantity": "the reaction's enthalpy at 298 K, in kJ/mol", "methods_and_checks": ["Single points, in Gaussian bases, on PBE0-D3(BJ) structures, with shared vibrational and spin–orbit terms. CCSD(T) is in a triple-zeta basis, with MP2's correction to quadruple zeta. A member may never have been made. The check that follows covers only the members that are marked as within it. On 30 measured exchange enthalpies (nearly all the mean, per ligand, of replacing all of a centre's halides, methyls or hydrides with HF or water), ωB97M-V is off by a mean of 5 kJ/mol (11%), and passes the marks that were set beforehand."], "members": [{"member": "HF, which leaves F on the centre and gives H–Cl", "ωB97M-V": -13.9, "PBE0-D3(BJ)": -6.0, "r²SCAN-D4": -14.2, "ωB97M(2)": -1.7, "CCSD(T)": -2.9}, {"member": "NH3, which leaves NH2 on the centre and gives H–Cl", "ωB97M-V": 21.5, "PBE0-D3(BJ)": 27.1, "r²SCAN-D4": 31.5, "ωB97M(2)": 30.4, "CCSD(T)": 18.3}, {"member": "H2O, which leaves OH on the centre and gives H–Cl", "ωB97M-V": 0.5, "PBE0-D3(BJ)": 6.9, "r²SCAN-D4": 3.6, "ωB97M(2)": 10.7, "CCSD(T)": 3.0}], "agreement": {"margin": 4.0, "all methods": {"on_each_member's_sign": {"agree": 1, "disagree": 0, "too_close_to_tell": 2}, "on_each_pair's_order": {"agree": 3, "disagree": 0}}, "PBE0-D3(BJ) against ωB97M-V": {"on_each_member's_sign": {"agree": 2, "disagree": 0, "too_close_to_tell": 1}, "on_each_pair's_order": {"agree": 3, "disagree": 0}, "mean_difference": 6.63, "mean_absolute_difference_as_percent_of_the_mean_size": 55.4, "mean_absolute_difference_in_changes_between_members_as_percent_of_their_mean_size": 6.5}, "r²SCAN-D4 against ωB97M-V": {"on_each_member's_sign": {"agree": 2, "disagree": 0, "too_close_to_tell": 1}, "on_each_pair's_order": {"agree": 3, "disagree": 0}, "mean_difference": 4.27, "mean_absolute_difference_as_percent_of_the_mean_size": 37.3, "mean_absolute_difference_in_changes_between_members_as_percent_of_their_mean_size": 29.1}, "ωB97M(2) against ωB97M-V": {"on_each_member's_sign": {"agree": 1, "disagree": 0, "too_close_to_tell": 2}, "on_each_pair's_order": {"agree": 3, "disagree": 0}, "mean_difference": 10.4, "mean_absolute_difference_as_percent_of_the_mean_size": 87.2, "mean_absolute_difference_in_changes_between_members_as_percent_of_their_mean_size": 9.3}, "CCSD(T) against ωB97M-V": {"on_each_member's_sign": {"agree": 1, "disagree": 0, "too_close_to_tell": 2}, "on_each_pair's_order": {"agree": 3, "disagree": 0}, "mean_difference": 3.43, "mean_absolute_difference_as_percent_of_the_mean_size": 46.5, "mean_absolute_difference_in_changes_between_members_as_percent_of_their_mean_size": 40.1}}}, {"quantity": "the saddle point's enthalpy over the separate reactants at 298 K, in kJ/mol", "methods_and_checks": ["Single points, in Gaussian bases, on PBE0-D3(BJ) structures, with shared vibrational and spin–orbit terms. CCSD(T) is in a triple-zeta basis, with MP2's correction to quadruple zeta. A member may never have been made. The check that follows covers only the members that are marked as within it. A check on 9 measured activation energies (of β-hydride elimination from alkyls of B, Al and Ga, and of the decay of SiH4, Si2H6 and GeH4) missed its marks, as only 5 gave a saddle in PBE0. With ωB97M-V added for such saddles, 9 of the same cases give one, and ωB97M-V is off by a mean of 10 kJ/mol (6.3%), and most on Si2H6, whose saddle lies under its products. Its changes between like molecules are 83% off, and too few are clear for a verdict. Any complex of the two reactants isn't calculated here. Where a Lewis acid meets a base such as NH3 or H2O, the barrier from their complex can be higher by 100 kJ/mol or more."], "members": [{"member": "HF, which leaves F on the centre and gives H–Cl", "ωB97M-V": 45.5, "PBE0-D3(BJ)": 43.2, "r²SCAN-D4": 29.8, "ωB97M(2)": 45.3, "CCSD(T)": 51.5}, {"member": "NH3, which leaves NH2 on the centre and gives H–Cl", "ωB97M-V": 77.5, "PBE0-D3(BJ)": 65.2, "r²SCAN-D4": 62.5, "ωB97M(2)": 83.3, "CCSD(T)": 77.8}, {"member": "H2O, which leaves OH on the centre and gives H–Cl", "ωB97M-V": 58.9, "PBE0-D3(BJ)": 53.0, "r²SCAN-D4": 44.5, "ωB97M(2)": 61.1, "CCSD(T)": 59.7}], "agreement": {"margin": 4.0, "all methods": {"on_each_member's_sign": {"agree": 3, "disagree": 0}, "on_each_pair's_order": {"agree": 3, "disagree": 0}}, "PBE0-D3(BJ) against ωB97M-V": {"on_each_member's_sign": {"agree": 3, "disagree": 0}, "on_each_pair's_order": {"agree": 3, "disagree": 0}, "mean_difference": -6.83, "mean_absolute_difference_as_percent_of_the_mean_size": 11.3, "mean_absolute_difference_in_changes_between_members_as_percent_of_their_mean_size": 31.3}, "r²SCAN-D4 against ωB97M-V": {"on_each_member's_sign": {"agree": 3, "disagree": 0}, "on_each_pair's_order": {"agree": 3, "disagree": 0}, "mean_difference": -15.0, "mean_absolute_difference_as_percent_of_the_mean_size": 24.8, "mean_absolute_difference_in_changes_between_members_as_percent_of_their_mean_size": 4.1}, "ωB97M(2) against ωB97M-V": {"on_each_member's_sign": {"agree": 3, "disagree": 0}, "on_each_pair's_order": {"agree": 3, "disagree": 0}, "mean_difference": 2.6, "mean_absolute_difference_as_percent_of_the_mean_size": 4.5, "mean_absolute_difference_in_changes_between_members_as_percent_of_their_mean_size": 18.8}, "CCSD(T) against ωB97M-V": {"on_each_member's_sign": {"agree": 3, "disagree": 0}, "on_each_pair's_order": {"agree": 3, "disagree": 0}, "mean_difference": 2.37, "mean_absolute_difference_as_percent_of_the_mean_size": 3.9, "mean_absolute_difference_in_changes_between_members_as_percent_of_their_mean_size": 17.8}}}]}